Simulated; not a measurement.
{"formula": "Mo2SeS3", "space_group": "P-6m2", "property": "Bader charges", "method": {"name": "r²SCAN+rVV10, with Bader's analysis of the density", "program": "our DFT code", "known_error": "In our tests on over 100 crystals, our DFT code's and VASP's mean charges of an element differed by 0.01 e in the median, and by about 0.3 e at most, in perchlorates, where our DFT code's match a calculation with all the electrons."}, "notes": ["Sites are numbered by element in the order of the structure's list, and are given only where an element's atoms differ by 0.05 e or more.", "A Bader charge is not an oxidation state: in a salt it's usually smaller, and in an alloy it also counts how the atoms share the space.", "Our own script averages the atoms' charges, and gives any maximum of the density on a bond between two like atoms of a non-metal or metalloid to those atoms."], "caution": "The crystal's structure or ground state is in some doubt; see the notes after the results.", "structure": {"cell": {"a": 3.204, "c": 25.206}, "sites": [["Mo", "1a", 0, 0, 0], ["Mo", "1b", 0, 0, 0.5], ["Mo", "2h", "1/3", "2/3", 0.2456], ["Se", "2h", "1/3", "2/3", 0.4328], ["S", "2g", 0, 0, 0.1843], ["S", "2g", 0, 0, 0.307], ["S", "2h", "1/3", "2/3", 0.0613]], "relaxed_in": "r²SCAN+rVV10", "starting_structure": "a calculated one from the Alexandria database"}, "values": {"mean_charges_e": {"Mo": 1.25, "Se": -0.5, "S": -0.66}, "charges_of_unlike_sites_e": {"Mo1": 1.32, "Mo2": 1.02, "Mo3": 1.32}, "mean_basin_volumes_Å3": {"Mo": 12.7, "Se": 22.9, "S": 21.2}}, "ground_state": {"method": "r²SCAN+rVV10", "program": "our DFT code", "energy_above_hull_meV_per_atom": 9, "magnetic_order": "none"}, "notes_on_the_results": {"notes": ["The remaining notes are on the crystal's structure and ground state.", "The crystal's relaxation began in space group P3m1 with 12 atoms in the primitive cell, and ended within 0.03 Å of the higher symmetry of space group P-6m2.", "At its size, the gap in r²SCAN+rVV10 is typically 20 to 40% too narrow, by our tests, and can be under half the real one."]}, "run_times": {"this_property": ["Our DFT code, r²SCAN+rVV10 single point with Bader charges (12 atoms, 288 k-points): 44 s on 4 vCPUs (Intel Xeon)."]}}